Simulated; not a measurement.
{"formula": "BaCu4S4", "space_group": "I4/m", "property": "electric field gradients and quadrupole couplings", "method": {"name": "r²SCAN", "program": "dft", "known_error": "In our tests on 74 crystals, 83 quadrupole couplings of various elements lay typically 10% from the measured ones, and within 25% four times in five, though small ones can be far off."}, "notes": ["The gradients are for atoms at rest. Vzz is the tensor's principal value of largest size. A coupling is the size of eQVzz/h, for the isotope's tabulated quadrupole moment Q (Stone, IAEA, INDC(NDS)-0833, 2021)."], "caution": "Some of these results are doubtful; see the notes after them.", "structure": {"cell": {"a": 9.415, "c": 3.827}, "sites": [["Ba", "2a", 0, 0, 0], ["Cu", "8h", 0.189, 0.3473, 0], ["S", "8h", 0.2308, 0.5843, 0]], "relaxed_in": "r²SCAN", "starting_structure": "a calculated one from the Alexandria database"}, "values": {"sites": {"Ba": {"Vzz_1e21_V_per_m2": 3.46, "asymmetry": 0.0, "isotope": "137Ba", "quadrupole_coupling_size_MHz": 19.8, "highest_NQR_line_MHz": 9.88}, "Cu": {"Vzz_1e21_V_per_m2": 2.09, "asymmetry": 0.77, "Vzz_axis": "at right angles to c", "isotope": "63Cu", "quadrupole_coupling_size_MHz": 11.1, "highest_NQR_line_MHz": 6.1}, "S": {"Vzz_1e21_V_per_m2": -6.13, "asymmetry": 0.59, "isotope": "33S", "quadrupole_coupling_size_MHz": 10.3, "highest_NQR_line_MHz": 5.43}}}, "ground_state": {"method": "r²SCAN", "program": "dft", "energy_above_hull_meV_per_atom": 14, "magnetic_order": "none"}, "notes_on_the_results": {"notes": ["By Löwdin's projections, Cu's d orbitals hold 9.68 electrons, and dxy + dx²−y² − (dxz + dyz)/2 − dz² is −0.01, with z along the axis of Vzz. These counts move charge from anions to cations, so they compare only between sites with like neighbours, and to about 0.03 electron. A positive imbalance makes Vzz more positive, but uneven p orbitals, which aren't counted, often outweigh it.", "At Ba and S, a coarser mesh of k-points may change the gradient by up to a quarter, or by 0.04 × 10²¹ V/m² where it is small."]}, "run_times": {"this_property": ["r²SCAN single point with electric field gradients, 2 runs (9 atoms): 13 s (1,296 k-points) and 20 s (3,000 k-points) on 16 vCPUs (AMD EPYC).", "r²SCAN single point (9 atoms, 648 k-points): 35 s on 4 vCPUs (AMD EPYC).", "Together these used 11 vCPU-minutes."]}}